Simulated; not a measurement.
{"formula": "K6Ti2O7", "space_group": "P2_1/c", "property": "refractive index and optical absorption", "method": {"name": "r²SCAN by independent particles, moved to HSE06's gap, without excitons, local fields, phonons or spin–orbit coupling", "program": "dft", "known_error": "In our tests on 54 crystals with direct gaps over 1.2 eV, it missed the refractive index measured below the gap by 3% on average, while Abbe numbers were about a quarter too high, and absorption near the edge was often only half the measured."}, "notes": ["The onsets share the error of HSE06's gap. In our tests on 35 oxides of early transition metals to which it gave over 4 eV, HSE06's gap was always wider than the measured one, mostly an edge of absorption, by 1.0 eV on average.", "The remaining notes are on the crystal's structure and ground state.", "In a wide-gap oxide of Ti, V, Nb, Ta, Mo or W, the gap in r²SCAN is typically 0 to 15% below the measured edge of absorption, by our tests."], "structure": {"cell": {"a": 6.552, "b": 9.267, "c": 11.287, "beta": 123.36}, "sites": [["K", "4e", 0.09, 0.2047, 0.2187], ["K", "4e", 0.2948, 0.526, 0.0455], ["K", "4e", 0.4428, 0.1562, 0.067], ["Ti", "4e", 0.1914, 0.6447, 0.6337], ["O", "2a", 0, 0, 0], ["O", "4e", 0.0013, 0.1986, 0.4275], ["O", "4e", 0.2618, 0.5969, 0.8065], ["O", "4e", 0.4655, 0.6745, 0.6356]], "relaxed_in": "r²SCAN", "starting_structure": "a calculated one from the Materials Project"}, "values": {"refractive_index_at_long_wavelengths": 1.67, "electronic_permittivity": 2.8, "refractive_index_at_589_nm": 1.7, "refractive_index_at_589_nm_by_polarisation": {"along b": 1.68, "at 49° from c": 1.7, "at 16° from a": 1.72}, "birefringence_at_long_wavelengths": 0.038, "birefringence_at_589_nm": 0.04, "abbe_number": 35, "onset_of_direct_absorption_at_1_per_μm_eV": 5.73, "onset_above_band_gap_eV": 0.7, "onset_of_direct_absorption_at_10_per_μm_eV": 6.07, "direct_absorption_at_589_nm_per_μm": 0, "efficiency_of_an_ideal_solar_cell_0.5_μm_thick_by_direct_absorption_percent": 0.0}, "ground_state": {"method": "r²SCAN", "program": "dft", "energy_above_hull_meV_per_atom": 3, "magnetic_order": "none"}, "notes_on_the_results": {"notes": ["Every transition is moved up by 0.91 eV, which makes the least direct gap 5.04 eV, as in HSE06. That is also its band gap, to within 0.02 eV.", "The transition across r²SCAN's least direct gap, at Γ, is forbidden or nearly so: its Kane energy 2|p|²/m is under 0.01 eV. The first transition at that point whose mean Kane energy is 1 eV or more lies 1.32 eV higher.", "Direct absorption that is under 1 per μm, but can still matter in a thick piece, begins at the least direct gap of 5.04 eV.", "Some polarisation reaches 1 per μm at 5.66 eV, and at 5.87 eV all of them do, a spread of 0.21 eV. The first polarisation lies at 11° from a and the last nearly perpendicular to the ab plane, 85° apart.", "Up to 12 eV, the mean ε₂, smoothed, has peaks of 3.1 at 6.3 eV, 3.7 at 7.0 eV, 4.8 at 8.4 eV and 3.3 at 9.7 eV.", "The remaining notes are on the crystal's structure and ground state.", "The crystal's relaxation began in space group Pc with 30 atoms in the primitive cell, and ended within 0.03 Å of the higher symmetry of space group P2_1/c."]}, "run_times": {"this_property": ["HSE06 single point with band energies (30 atoms, 12 k-points, bands at 7 k-points): 1.9 min on 16 vCPUs (AMD EPYC).", "r²SCAN single point with independent-particle optics, 2 runs (30 atoms, 36 k-points): 49 s (1 k-point for the optics, 80 empty bands) and 7.2 min (131 empty bands) on 16 vCPUs (AMD EPYC).", "Together these used 2.6 vCPU-hours."]}}